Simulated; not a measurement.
{"formula": "Mg14CdZnO16", "space_group": "P4/mmm", "property": "phonon spectrum", "method": {"name": "harmonic phonons by finite displacements in r²SCAN", "program": "The DFT code for the forces and phonopy 4.13 for the interpolation, with our own scripts for the force constants and sums", "known_error": "In our tests of r²SCAN on insulators without moments, the highest optical frequency at Γ, without any longitudinal shift, was typically 1.3% from the measured one (91 crystals) and the entropy at 298 K 1.2% (62), with nine in ten within about 6 and 4%, but one soft polar mode was 30% too low."}, "notes": ["The force constants are from frozen waves at 9 distinct wavevectors, on a superlattice that is at least 17 Å across.", "The LO–TO splitting is from Born charges and ε∞ found by perturbation theory with r²SCAN.", "The optical frequencies at Γ are without the shift of the longitudinal modes.", "The sums over the modes are given whether or not the crystal survives to each temperature, and leave out anharmonicity and thermal expansion.", "But for a few atoms, the crystal's cell is nearly 16 copies of a smaller one.", "The smaller cell's bands and phonon branches are folded into this one's zone, so a gap may be direct, or a state or mode lie at Γ, only by that folding.", "An instability between the calculated wavevectors could be missed, as could a weak one to a uniform strain.", "The Debye temperature is that of a Debye spectrum with the same mean frequency, and can lie far from the usual one, which rests on the sound waves.", "The dispersion's lines are in the reciprocal axes of the conventional cell, and run from Γ up to the wave that doubles the primitive cell. A point with * is interpolated, which is least sure for the lowest branches, and can make a real mode imaginary. At ζ = 0 the longitudinal modes have their shift for that direction. Only the lowest and the highest modes are listed, and … stands for the rest.", "The remaining notes are on the crystal's structure and ground state.", "The gap in r²SCAN is typically 20 to 30% too narrow, by our tests."], "structure": {"cell": {"a": 8.503, "c": 4.259}, "sites": [["Mg", "2e", 0, 0.5, 0.5], ["Mg", "4k", 0.2526, 0.2526, 0.5], ["Mg", "4l", 0.2554, 0, 0], ["Mg", "4n", 0.2507, 0.5, 0], ["Cd", "1b", 0, 0, 0.5], ["Zn", "1d", 0.5, 0.5, 0.5], ["O", "1a", 0, 0, 0], ["O", "1c", 0.5, 0.5, 0], ["O", "2f", 0, 0.5, 0], ["O", "4j", 0.2499, 0.2499, 0], ["O", "4m", 0.265, 0, 0.5], ["O", "4o", 0.2495, 0.5, 0.5]], "relaxed_in": "r²SCAN", "starting_structure": "a calculated one from the Materials Project"}, "values": {"has_imaginary_modes": false, "highest_frequency_cm-1": 721, "optical_frequencies_at_gamma_cm-1": [122, 140, 140, 168, 174, 174, 202, 210, 210, 212, 219, 242, 250, 257, 257, 275, 275, 279, 280, 280, 294, 300, 300, 300, 303, 308, 308, 313, 314, 320, 320, 325, 328, 334, 350, 351, 351, 355, 357, 358, 358, 359, 359, 365, 368, 372, 374, 376, 376, 376, 379, 379, 384, 384, 392, 402, 403, 403, 403, 404, 409, 412, 412, 416, 416, 421, 430, 437, 437, 451, 453, 453, 454, 466, 472, 472, 476, 484, 486, 513, 513, 524, 568, 568, 571, 582, 582, 592, 592, 600, 637, 646, 650], "highest_longitudinal_frequency_at_gamma_cm-1": 709, "frequencies_at_zone_boundary_cm-1": {"X": [95, 97, 106, 107, 140, 147, 162, 174, 174, 182, 186, 192, 217, 225, 247, 247, 251, 255, 259, 261, 275, 280, 286, 289, 295, 298, 298, 306, 306, 309, 319, 326, 326, 328, 330, 338, 338, 343, 346, 349, 350, 355, 356, 360, 361, 368, 373, 375, 377, 380, 382, 384, 384, 387, 390, 391, 391, 392, 392, 394, 397, 398, 404, 409, 411, 414, 415, 424, 424, 430, 438, 444, 450, 453, 456, 460, 463, 478, 498, 504, 506, 513, 515, 522, 523, 526, 542, 578, 581, 591, 601, 619, 644, 650, 666, 698], "M": [110, 118, 118, 129, 134, 142, 160, 160, 167, 167, 202, 202, 219, 225, 240, 250, 256, 256, 275, 275, 277, 279, 280, 284, 292, 292, 292, 294, 297, 299, 300, 300, 318, 318, 333, 341, 341, 350, 350, 353, 360, 360, 361, 364, 364, 367, 370, 376, 376, 378, 378, 382, 386, 387, 393, 393, 395, 395, 398, 404, 404, 405, 406, 407, 407, 414, 414, 416, 422, 422, 429, 429, 431, 442, 456, 468, 492, 492, 495, 505, 505, 505, 516, 516, 544, 545, 549, 550, 550, 570, 592, 650, 657, 657, 658, 716], "Z": [130, 130, 162, 162, 174, 208, 208, 215, 240, 240, 240, 240, 243, 244, 245, 254, 254, 258, 259, 259, 276, 276, 285, 295, 295, 298, 301, 305, 309, 310, 310, 310, 318, 319, 321, 321, 325, 329, 329, 331, 332, 332, 337, 337, 340, 341, 341, 344, 359, 363, 363, 380, 380, 387, 391, 391, 395, 395, 395, 399, 399, 406, 407, 411, 418, 430, 432, 434, 434, 439, 442, 461, 461, 474, 474, 482, 492, 510, 510, 534, 536, 552, 554, 554, 556, 556, 572, 572, 575, 578, 578, 579, 586, 610, 617, 689], "R": [134, 136, 158, 160, 172, 209, 219, 221, 228, 243, 245, 246, 247, 248, 249, 251, 251, 260, 264, 267, 273, 275, 275, 277, 277, 278, 278, 296, 303, 307, 313, 313, 321, 323, 327, 330, 334, 335, 338, 338, 339, 339, 341, 347, 350, 352, 358, 360, 366, 367, 371, 374, 375, 378, 386, 387, 387, 390, 391, 393, 397, 400, 410, 417, 419, 424, 440, 441, 446, 450, 453, 463, 464, 468, 468, 474, 476, 481, 496, 508, 521, 534, 546, 558, 559, 563, 568, 572, 577, 580, 592, 592, 595, 616, 620, 698], "A": [134, 134, 161, 161, 173, 214, 223, 223, 228, 230, 230, 232, 239, 239, 245, 247, 249, 253, 259, 259, 265, 265, 269, 273, 273, 284, 306, 306, 310, 315, 316, 318, 318, 326, 334, 336, 336, 342, 343, 348, 352, 356, 357, 357, 359, 364, 364, 369, 369, 369, 369, 372, 382, 383, 383, 389, 389, 392, 392, 393, 401, 402, 405, 411, 411, 413, 413, 413, 417, 442, 453, 457, 460, 460, 474, 474, 479, 484, 510, 510, 527, 532, 534, 544, 544, 549, 551, 569, 586, 593, 602, 602, 607, 621, 621, 707]}, "dispersion_cm-1": {"(ζ, 0, 0)": {"ζ = 0": [0, 0, 0, 122, 140, 141, 168, 173, 177, 202, 210, 210, 212, 219, 242, 250, 257, 257, "…", 600, 637, 646, 650, 707], "ζ = 1/4*": [55, 55, 81, 120, 132, 144, 167, 174, 177, 184, 202, 211, 222, 233, 234, "…", 613, 641, 650, 655, 703], "ζ = 1/2": [95, 97, 106, 107, 140, 147, 162, 174, 174, 182, 186, 192, 217, 225, 247, "…", 619, 644, 650, 666, 698]}, "(ζ, ζ, 0)": {"ζ = 0": [0, 0, 0, 122, 140, 141, 168, 173, 177, 202, 210, 210, 212, 219, 242, 250, 257, 257, "…", 600, 637, 646, 650, 707], "ζ = 1/4*": [65, 76, 116, 122, 132, 140, 168, 169, 179, 184, 187, 208, 216, 216, 254, "…", 628, 648, 650, 660, 708], "ζ = 1/2": [110, 118, 118, 129, 134, 142, 160, 160, 167, 167, 201, 201, 219, 225, 240, 250, 256, 256, 275, 275, 277, "…", 592, 650, 657, 657, 658, 716]}, "(0, 0, ζ)": {"ζ = 0": [0, 0, 0, 122, 140, 140, 171, 173, 173, 202, 210, 210, 212, 219, 242, 250, 257, 257, 275, 275, 279, 280, 280, "…", 600, 605, 637, 646, 709], "ζ = 1/4": [100, 100, 150, 152, 152, 164, 178, 178, 195, 215, 218, 218, 243, 249, 254, 256, 259, 260, 260, 270, 270, "…", 595, 595, 596, 633, 650, 700], "ζ = 1/2": [130, 130, 162, 162, 175, 208, 208, 215, 240, 240, 240, 240, 243, 244, 245, 254, 254, 258, 259, 259, 276, 276, "…", 579, 586, 610, 617, 689]}}, "density_of_states": {"bin_width_cm-1": 40, "percent_of_modes": [0, 0, 1, 4, 4, 5, 9, 11, 13, 16, 11, 7, 4, 5, 5, 2, 2, 1, 0]}, "mean_frequency_cm-1": 374, "mean_frequency_by_element_cm-1": {"Mg": 336, "Cd": 174, "Zn": 183, "O": 431}, "debye_temperature_of_the_mean_frequency_K": 717, "widest_gap_cm-1": 23, "branch_groups": [{"branches": 95, "range_cm-1": [0, 666], "kinetic_energy_percent": {"O": 50, "Mg": 44}}, {"branches": 1, "range_cm-1": [689, 721], "kinetic_energy_percent": {"O": 79, "Mg": 19}}], "zero_point_energy_meV_per_atom": 69.5, "vibrational_free_energy_meV_per_atom": {"50 K": 69, "100 K": 69, "200 K": 64, "298 K": 51, "600 K": -22, "1000 K": -175}, "vibrational_entropy_J_per_K_mol_atoms": {"50 K": 0.3, "100 K": 2.0, "200 K": 8.6, "298 K": 15.3, "600 K": 30.3, "1000 K": 42.5}, "isochoric_heat_capacity_J_per_K_mol_atoms": {"50 K": 0.8, "100 K": 5.1, "200 K": 14.3, "298 K": 18.9, "600 K": 23.2, "1000 K": 24.3}, "isochoric_specific_heat_at_298_K_J_per_g_K": 0.783, "mean_on_site_force_constant_N_per_m": {"Mg": 178, "Cd": 263, "Zn": 151, "O": 187}, "rms_displacement_along_one_axis_at_298_K_Å": {"Mg": 0.066, "Cd": 0.059, "Zn": 0.068, "O": 0.066}, "rms_displacement_along_one_axis_at_0_K_Å": {"Mg": 0.048, "Cd": 0.032, "Zn": 0.04, "O": 0.052}, "rms_displacement_by_axis_at_298_K_Å": {"Mg": {"c": 0.066, "perpendicular to c": 0.065}, "Cd": {"c": 0.053, "perpendicular to c": 0.061}, "Zn": {"c": 0.068, "perpendicular to c": 0.068}, "O": {"c": 0.066, "perpendicular to c": 0.066}}}, "ground_state": {"method": "r²SCAN", "program": "dft", "energy_above_hull_meV_per_atom": 37, "magnetic_order": "none"}, "notes_on_the_results": {"notes": ["The zone's boundary is listed only where a wave doubles the cell. The softest mode there has 60% of its kinetic energy on Cd, 22% on Mg and 18% on O, and moves the atoms mostly along c. Cd moves furthest."]}, "run_times": {"this_property": ["r²SCAN single point (32 atoms, 32 k-points): 26 s on 4 vCPUs (AMD EPYC).", "r²SCAN single point, 78 runs: from 9 s (32 atoms, 32 k-points) to 37 s (64 atoms, 16 k-points) on 16 vCPUs (AMD EPYC), summing to 29 min.", "r²SCAN single point, 31 runs (128 atoms): from 29 s to 1.8 min (both of those: 8 k-points) on 16 vCPUs (Intel Xeon), summing to 30 min.", "r²SCAN DFPT permittivity and Born charges with their ground state (32 atoms, 32 k-points, further k-points of its own for the field's response): 24 s on 16 vCPUs (AMD EPYC).", "phonopy, phonon spectrum and thermal properties from given force constants (32 atoms): 6 s on 4 vCPUs (AMD EPYC).", "phonopy, phonon density of states from given force constants (32 atoms): 4 s on 4 vCPUs (AMD EPYC).", "phonopy, phonon dispersion from given force constants (32 atoms): 3 s on 4 vCPUs (AMD EPYC).", "Together these used 16 vCPU-hours."]}}